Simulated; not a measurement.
{"formula": "C14H22", "space_group": "P2_1/c", "property": "refractive index and optical absorption", "method": {"name": "r²SCAN+rVV10 by independent particles, moved to HSE06's gap, without excitons, local fields, phonons or spin–orbit coupling", "program": "dft", "known_error": "In our tests on three crystals of molecules or rare-gas atoms the refractive index was 6 to 9% too high, partly because their relaxed cells are denser than the measured ones."}, "notes": ["The onsets rest on HSE06's gap, which is too narrow in such crystals, and leave out excitons, which lower a real edge and so take back much of that error, or reverse it. In our two tests, that gap lay 0.3 and 0.4 eV above the measured edge of absorption.", "The remaining notes are on the crystal's structure and ground state.", "In a crystal of molecules, the gap in r²SCAN+rVV10 was typically 35 to 45% narrower than by G₀W₀ in our tests."], "structure": {"cell": {"a": 6.209, "b": 9.784, "c": 10.804, "beta": 118.93}, "sites": [["C", "4e", 0.0493, 0.0977, 0.1086], ["C", "4e", 0.1136, 0.7376, 0.2568], ["C", "4e", 0.1097, 0.2025, 0.2252], ["C", "4e", 0.1896, 0.5529, 0.4825], ["C", "4e", 0.2016, 0.1655, 0.689], ["C", "4e", 0.2368, 0.0426, 0.0879], ["C", "4e", 0.312, 0.1469, 0.3672], ["H", "4e", 0.0608, 0.6883, 0.6715], ["H", "4e", 0.0634, 0.1248, 0.5868], ["H", "4e", 0.1845, 0.6469, 0.2292], ["H", "4e", 0.2383, 0.0886, 0.7702], ["H", "4e", 0.2621, 0.7173, 0.8526], ["H", "4e", 0.255, 0.051, 0.3945], ["H", "4e", 0.3433, 0.5928, 0.4726], ["H", "4e", 0.3714, 0.1826, 0.6844], ["H", "4e", 0.3477, 0.221, 0.4506], ["H", "4e", 0.4255, 0.0742, 0.156], ["H", "4e", 0.4845, 0.1289, 0.3658]], "relaxed_in": "r²SCAN+rVV10", "starting_structure": "a measured one from the Crystallography Open Database"}, "values": {"refractive_index_at_long_wavelengths": 1.67, "electronic_permittivity": 2.78, "refractive_index_at_589_nm": 1.69, "refractive_index_at_589_nm_by_polarisation": {"along b": 1.67, "at 4° from c": 1.68, "nearly perpendicular to the bc plane": 1.73}, "birefringence_at_long_wavelengths": 0.061, "birefringence_at_589_nm": 0.067, "abbe_number": 35, "onset_of_direct_absorption_at_1_per_μm_eV": 5.46, "onset_above_band_gap_eV": 0.07, "onset_of_direct_absorption_at_10_per_μm_eV": 5.52, "direct_absorption_at_589_nm_per_μm": 0, "efficiency_of_an_ideal_solar_cell_0.5_μm_thick_by_direct_absorption_percent": 0.0}, "ground_state": {"method": "r²SCAN+rVV10", "program": "dft", "energy_above_hull_meV_per_atom": 66, "magnetic_order": "none"}, "notes_on_the_results": {"notes": ["Every transition is moved up by 0.80 eV, which makes the least direct gap 5.43 eV, as in HSE06. The band gap in HSE06 is 5.39 eV, and without phonons nothing is absorbed between the two.", "The transition across r²SCAN+rVV10's least direct gap, at Γ, is forbidden or nearly so: its Kane energy 2|p|²/m is under 0.01 eV. The first transition at that point whose mean Kane energy is 1 eV or more lies 0.14 eV higher. But absorption is strong just above that gap, so the transition across the least direct gap doesn't describe the edge.", "The polarisations' onsets lie close together: their spread, from where one reaches 1 per μm to where all do, is 0.06 eV.", "Up to 12 eV, the mean ε₂, smoothed by 0.1 eV, has a peak of 4.2 at 6.0 eV.", "The remaining notes are on the crystal's structure and ground state.", "Its volume ends 7% smaller than in the measured structure from which it began. The calculation leaves out thermal and zero-point expansion."]}, "run_times": {"this_property": ["HSE06 single point with band energies (72 atoms, 12 k-points, bands at 8 k-points): 32 s on 16 vCPUs (AMD EPYC).", "r²SCAN+rVV10 single point with independent-particle optics (72 atoms, 36 k-points, 232 bands, k·p interpolation between the k-points): 40 s on 16 vCPUs (AMD EPYC).", "r²SCAN+rVV10 single point with independent-particle optics (72 atoms, 36 k-points, 1 k-point for the optics, 108 empty bands): 17 s on 16 vCPUs (AMD EPYC).", "Together these used 24 vCPU-minutes."]}}